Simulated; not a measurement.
{"formula": "YAg2Zn2", "space_group": "C2/m", "property": "plasma frequency and Fermi velocity", "method": {"name": "r²SCAN", "program": "The DFT code and BoltzTraP2 26.3.1", "known_error": "In our tests on 28 metals, its plasma frequencies missed the measured ones by 13% in the median and were mostly too high, most of all in the magnets Fe and FeSn, at 1.7 and 2.6 times the measured."}, "notes": ["BoltzTraP2 interpolated the bands from 3204 irreducible k-points. The sums over the Fermi surface are at 300 K, without spin–orbit coupling. The plasma frequency is Drude's, unscreened. All electrons are taken to have one mean free path λ, which isn't calculated. Correlations that make electrons heavier are left out."], "values": {"plasma_frequency_eV": 5.02, "rms_fermi_velocity_1e5_m_per_s": 7.39, "resistivity_times_mean_free_path_1e-16_ohm_m2": 15.5, "lowest_plasma_frequency_eV": 4.35, "highest_plasma_frequency_eV": 5.84, "resistivity_times_mean_free_path_along_best_axis_1e-16_ohm_m2": 12.1, "resistivity_times_mean_free_path_along_worst_axis_1e-16_ohm_m2": 19.8}, "structure": {"cell": {"a": 8.543, "b": 4.795, "c": 4.946, "beta": 112.96}, "sites": [["Y", "2a", 0, 0, 0], ["Ag", "4i", 0.2625, 0, 0.6768], ["Zn", "4i", 0.384, 0, 0.2567]], "relaxed_in": "r²SCAN", "starting_structure": "a calculated one from the Alexandria database"}, "ground_state": {"method": "r²SCAN", "program": "dft", "energy_above_hull_meV_per_atom": 76, "magnetic_order": "none"}, "notes_on_the_results": {"notes": ["The plasma frequency is 5.84 eV normal to the ab plane, 4.76 along a and 4.35 along b, with a root mean square of 5.02. On their own k-mesh, these sums have 0.33 states per eV and atom at the Fermi level.", "The resistivity times λ is 12.1 × 10⁻¹⁶ Ω m² at 9° from the normal to the ab plane, 16.4 at 9° from a and 19.8 along b, with a harmonic mean of 15.5.", "The remaining notes are on the crystal's structure and ground state.", "The crystal's relaxation began in space group P-1 with 5 atoms in the primitive cell, and ended within 0.03 Å of the higher symmetry of space group C2/m."]}, "run_times": {"this_property": ["r²SCAN single point with band energies, 6 runs (5 atoms, 504 k-points): from 9 s (bands at 402 k-points) to 21 s (bands at 1,602 k-points) on 16 vCPUs (AMD EPYC), summing to 78 s.", "BoltzTraP2, band interpolation and Boltzmann transport, 2 runs (5 atoms, 4 bands): 11 s (402 irreducible k-points) and 14 s (1,276 irreducible k-points) on 4 vCPUs (Intel Xeon).", "BoltzTraP2, band interpolation and Boltzmann transport (5 atoms, 4 bands, 3,204 irreducible k-points): 54 s on 32 vCPUs (AMD EPYC).", "Together these used 51 vCPU-minutes."]}}